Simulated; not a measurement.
{"formula": "Zn3BeS4", "space_group": "I-42m", "property": "Raman spectrum", "method": {"name": "harmonic modes at Γ, from force constants, Born charges and Raman tensors by perturbation theory in r²SCAN, with Placzek's formula for a powder's areas at 532 nm and 300 K, off resonance", "program": "The DFT code, with our own scripts for the modes, their symmetries and their areas", "known_error": "In our tests on 40 insulators, half of 110 measured Raman lines were met within 1.4%, and nine in ten within 7%; the line of largest area was the one that is measured strongest in 8 of 10 crystals (whose spectra we took from memory), and no efficiency was set against a measured one."}, "notes": ["Strongest means of largest area. Widths aren't calculated, and a narrow line may stand taller.", "Only a few kinds of bond are examined in naming a mode's motion, so it may also stretch others.", "The remaining notes are on the crystal's structure and ground state.", "The gap in r²SCAN is typically 20 to 30% too narrow, by our tests."], "caution": "Some of these results are doubtful; see the notes after them.", "values": {"lines_allowed_by_symmetry": 14, "strongest_line_cm-1": 309, "strongest_line_percent_of_area": 23, "strongest_line_efficiency_1e-9_per_cm_per_sr": 56, "total_efficiency_1e-9_per_cm_per_sr": 250, "lines": [{"frequency_cm-1": 105, "symmetry": "E", "area_percent_of_strongest": 29, "kinetic_energy_and_motion": "Zn 82%, S 18%"}, {"frequency_cm-1": 112, "symmetry": "B1", "area_percent_of_strongest": "<1", "kinetic_energy_and_motion": "Zn 88%"}, {"frequency_cm-1": 140, "symmetry": "B2", "area_percent_of_strongest": 58, "kinetic_energy_and_motion": "Zn 79%, S 16%"}, {"frequency_cm-1": 148, "symmetry": "E", "area_percent_of_strongest": 52, "kinetic_energy_and_motion": "Zn 81%, S 17%"}, {"frequency_cm-1": 246, "symmetry": "E", "area_percent_of_strongest": 35, "kinetic_energy_and_motion": "S 47%, Zn 47%"}, {"frequency_cm-1": 261, "symmetry": "B2", "area_percent_of_strongest": 12, "kinetic_energy_and_motion": "Zn 51%, S 46%"}, {"frequency_cm-1": 309, "symmetry": "A1", "area_percent_of_strongest": 100, "kinetic_energy_and_motion": "S 100%"}, {"frequency_cm-1": 312, "symmetry": "E", "area_percent_of_strongest": "<1", "kinetic_energy_and_motion": "S 83%, Zn 17%"}, {"frequency_cm-1": 314, "symmetry": "E", "area_percent_of_strongest": 25, "kinetic_energy_and_motion": "S 85%"}, {"frequency_cm-1": 318, "symmetry": "B2", "area_percent_of_strongest": 23, "kinetic_energy_and_motion": "S 88%"}, {"frequency_cm-1": 340, "symmetry": "A1", "area_percent_of_strongest": 89, "kinetic_energy_and_motion": "S 100%"}, {"frequency_cm-1": 359, "symmetry": "B1", "area_percent_of_strongest": 3, "kinetic_energy_and_motion": "S 88%"}, {"frequency_cm-1": 497, "symmetry": "E", "area_percent_of_strongest": 12, "kinetic_energy_and_motion": "Be 88%; stretches Be–S"}, {"frequency_cm-1": 515, "symmetry": "B2", "area_percent_of_strongest": 4, "kinetic_energy_and_motion": "Be 87%; stretches Be–S"}], "optical_modes_by_where_symmetry_allows_them": {"Raman": "2A1 + 2B1", "Raman and infrared": "4B2 + 6E", "neither Raman nor infrared": "A2"}, "mean_electronic_permittivity": 5.33}, "structure": {"cell": {"a": 5.262, "c": 10.485}, "sites": [["Zn", "2a", 0, 0, 0], ["Zn", "4d", 0, 0.5, 0.25], ["Be", "2b", 0, 0, 0.5], ["S", "8i", 0.2329, 0.2329, 0.382]], "relaxed_in": "r²SCAN", "starting_structure": "a calculated one from the Alexandria database"}, "ground_state": {"method": "r²SCAN", "program": "dft", "energy_above_hull_meV_per_atom": 12, "magnetic_order": "none"}, "notes_on_the_results": {"notes": ["The line at 340 cm⁻¹ is 89% as strong as the strongest, so a small error could make them change places.", "In the vibration at 309 cm⁻¹, with the largest move of an atom taken as 0.1 Å, the first-order changes of length include +0.07 Å for Be–S (2.13 Å long) and −0.09 to +0.01 Å for Zn–S (2.32 to 2.34 Å long).", "For the three strongest lines, the sites with at least 15% of the kinetic energy are: S (100%) in the A1 line at 309 cm⁻¹; S (100%) in the A1 line at 340 cm⁻¹; Zn1 (69%) and S (16%) in the B2 line at 140 cm⁻¹. An element's sites are numbered in the structure's order.", "Polar modes are given at their transverse frequencies, with only the Raman area that is scattered within about 15 cm⁻¹ of those. Their longitudinal and oblique waves scatter at other frequencies, up to 551 cm⁻¹, and are left out of the lines, the total and the shares.", "A separate calculation of its harmonic spectrum, by frozen waves, found no imaginary mode at its own wavevectors."]}, "run_times": {"this_property": ["r²SCAN DFPT Γ-point phonons, permittivity and Born charges with their ground state (8 atoms, 75 k-points, further k-points of its own for the field's response): 39 s on 4 vCPUs (AMD EPYC).", "r²SCAN DFPT Raman tensors and χ⁽²⁾ with their ground state (8 atoms, 3×3×3 k-mesh, 7×7×7 k-mesh for the density and further k-points of its own for the field's response): 37 s on 16 vCPUs (AMD EPYC).", "Together these used 12 vCPU-minutes."]}}